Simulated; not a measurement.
{"formula": "RbGa2Bi2", "space_group": "I4/mmm", "property": "relaxed structure and formation energy", "method": {"name": "r²SCAN+rVV10", "program": "dft"}, "notes": ["A learned potential took the relaxation's first steps, and DFT finished it. No distortion of lower symmetry was looked for, except any that an order of spins or orbitals brings, so the crystal may be unstable against one.", "The values with spin–orbit coupling rest on a further run, with no atom moved. All the others leave it out. In our tests on four compounds of Pb, formation energies lay 0.12 eV per atom below measured enthalpies on average without the coupling, and 0.03 below with it.", "The hull is built from a list of measured and predicted phases of these elements, in the same method. Most of those were relaxed by a learned potential and then loosely by DFT, which in a few left the potential's cell as it was.", "Without spin–orbit coupling, which lowers free atoms of Tl, Pb, Bi and Po, the cohesive energy is too high.", "The states at the Fermi level are averaged over about 0.1 eV.", "The formation energy is relative to bcc Rb, α-Ga and rhombohedral Bi.", "Our list of phases has no other structure of this formula, so none was compared."], "values": {"formation_energy_eV_per_atom": -0.225, "energy_above_hull_meV_per_atom": 14, "cohesive_energy_eV_per_atom": 2.62, "band_gap_eV": 0.0, "states_at_fermi_level_per_eV_per_atom": 0.13, "unenhanced_sommerfeld_coefficient_mJ_per_K2_per_mol_of_atoms": 0.31, "density_g_per_cm3": 6.51, "volume_Å3_per_atom": 32.82, "magnetic_order": "none", "formation_energy_with_spin_orbit_eV_per_atom": -0.201, "band_gap_with_spin_orbit_eV": 0.0, "states_at_fermi_level_with_spin_orbit_per_eV_per_atom": 0.17, "dimensions_of_bonding": 3, "is_polar": false, "nearest_neighbours_Å": {"Ga–Bi": 2.87, "Rb–Bi": 3.92}, "neighbours": {"Rb": "8 Bi at 3.92 Å, 8 Ga at 4.41 Å and 4 Rb at 4.68 Å", "Ga": "4 Bi at 2.87 Å and 4 Ga at 3.31 Å", "Bi": "4 Ga at 2.87 Å and 4 Rb at 3.92 Å"}, "lowest_mixture_of_other_formulas": [{"formula": "RbGaBi4", "space_group": "Pnma", "share_of_atoms": 0.48, "formation_energy_eV_per_atom": -0.215, "structure_is_by_analogy": true}, {"formula": "RbGa7", "space_group": "R-3m", "share_of_atoms": 0.32, "formation_energy_eV_per_atom": -0.149, "structure_is_from": "the Materials Project"}, {"formula": "Rb2GaBi2", "space_group": "Pnma", "share_of_atoms": 0.2, "formation_energy_eV_per_atom": -0.439, "structure_is_by_analogy": true}], "energy_above_that_mixture_meV_per_atom": 14}, "structure": {"cell": {"a": 4.682, "c": 14.971}, "sites": [["Rb", "2a", 0, 0, 0], ["Ga", "4d", 0, 0.5, 0.25], ["Bi", "4e", 0, 0, 0.3604]], "relaxed_in": "r²SCAN+rVV10", "before_relaxation": {"source": "a calculated one from the Alexandria database", "space_group": "I4/mmm", "cell": {"a": 4.783, "c": 15.277}, "sites": [["Rb", "2a", 0, 0, 0], ["Ga", "4d", 0, 0.5, 0.25], ["Bi", "4e", 0, 0, 0.36]]}}, "notes_on_the_results": {"notes": ["No moments survive from a start with parallel spins."], "on_the_method": {"known_error": "On compounds with a large volume per atom in our tests, it missed measured formation enthalpies by 0.06 eV per atom and volumes by 1.7% on average. Its competing phases and elements may have used any of our builds. Put on one zero, their energies agreed within 0.13 meV per atom in nine of ten, but about one magnetic run in fifty ended in another state."}}, "run_times": {"relaxation_and_ground_state": ["The learned potential PET-MAD, first guess at the structure, which DFT may not use (5 atoms): 13 s on 4 vCPUs (Intel Xeon).", "r²SCAN+rVV10 single point, 4 runs (5 atoms): from 11 s (75 k-points, spin-polarised) to 12 s (576 k-points) on 4 vCPUs (Intel Xeon), summing to 45 s.", "r²SCAN+rVV10 relaxation (5 atoms, 243 k-points, 7 steps): 16 s on 4 vCPUs (Intel Xeon).", "r²SCAN+rVV10 single point with band energies (5 atoms, 288 k-points, bands at 128 k-points): 12 s on 4 vCPUs (Intel Xeon).", "r²SCAN+rVV10 single point with density of states (5 atoms, 147 k-points, 1,176-point k-mesh for the density of states): 13 s on 4 vCPUs (Intel Xeon).", "r²SCAN+rVV10+SOC single point with density of states (5 atoms, 147 k-points, 1,176-point k-mesh for the density of states): 9 s on 16 vCPUs (Intel Xeon).", "Together these used 9.0 vCPU-minutes."]}}